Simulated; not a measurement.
{"formula": "TaMoN", "space_group": "P4/nmm", "property": "Bader charges", "method": {"name": "r²SCAN, with Bader's analysis of the density", "program": "our DFT code", "known_error": "In our tests on over 100 crystals, our DFT code's and VASP's mean charges of an element differed by 0.01 e in the median, and by about 0.3 e at most, in perchlorates, where our DFT code's match a calculation with all the electrons."}, "notes": ["A Bader charge is not an oxidation state: in a salt it's usually smaller, and in an alloy it also counts how the atoms share the space.", "Our own script averages the atoms' charges, and gives any maximum of the density on a bond between two like atoms of a non-metal or metalloid to those atoms.", "Electrons between the atoms, as in an electride, count as an atom's unless the density has a maximum there.", "The values leave out spin–orbit coupling."], "structure": {"origin_choice": 2, "cell": {"a": 3.077, "c": 7.814}, "sites": [["Ta", "2c", 0.25, 0.25, 0.1664], ["Mo", "2c", 0.25, 0.25, 0.597], ["N", "2c", 0.25, 0.25, 0.8768]], "relaxed_in": "r²SCAN", "starting_structure": "a measured one from the Crystallography Open Database"}, "values": {"mean_charges_e": {"Ta": 1.72, "Mo": 0.06, "N": -1.77}, "mean_basin_volumes_Å3": {"Ta": 11.8, "Mo": 15.0, "N": 10.2}}, "ground_state": {"method": "r²SCAN", "program": "our DFT code", "energy_above_hull_meV_per_atom": 19, "magnetic_order": "none"}, "run_times": {"this_property": ["Our DFT code, r²SCAN single point with Bader charges (6 atoms, 1,152 k-points): 12 s on 4 vCPUs (AMD EPYC)."]}}